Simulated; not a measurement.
{"material": "amorphous Si₇₀Ca₂₄B₆ oxynitride with 68% N", "nominal_atomic_percent": {"B": 2.62, "Ca": 10.48, "N": 38.32, "O": 18.03, "Si": 30.55}, "how_its_cells_were_made": "The learned potential PET-MAD-S 1.6 cooled 6 melts of about 101 atoms (starting temperature 3900 to 4400 K) at 110 to 120 K/ps, with its pressure corrected to DFT's, to 45% of their starting temperature, and then to 300 K in a few ps. VASP, in r²SCAN+rVV10 without spin, then relaxed each glass's atoms and volume at 0 K. Springs kept the hot anions from pairing. So fast a quench leaves more disorder than a real glass has, and the composition may really crystallise or unmix.", "cell": "Number 6 of 6. One cell's values scatter about the glass's.", "atoms_in_the_cell": {"B": 3, "Ca": 10, "N": 39, "O": 18, "Si": 31}, "structure": {"method": "A learned potential's quench, last relaxed in r²SCAN+rVV10 by our DFT code.", "cubic_cell_side_angstrom": 10.749, "positions_angstrom": {"B": [[0.55, 6.1, 5.04], [10.5, 1.73, 10.27], [7.27, 9.28, 0.79]], "Ca": [[4.3, 5.54, 1.02], [9.7, 0.28, 6.37], [2.47, 10.12, 9.1], [2.94, 1.09, 5.37], [7.59, 6.19, 0.57], [5.26, 2.2, 9.37], [3.59, 7.44, 3.84], [7.29, 7.98, 8.36], [7.86, 4.3, 7.45], [9.21, 2.59, 1.8]], "N": [[6.81, 0.26, 9.07], [3.49, 5.59, 8.63], [5.45, 3.97, 2.41], [9.09, 1.75, 10.21], [9.91, 6.16, 4.59], [1.1, 10.33, 4.52], [0.43, 2.97, 10.62], [3.2, 3.12, 9.73], [0.37, 8.85, 0.65], [2.02, 4.19, 1.56], [0.8, 6.99, 8.03], [8.27, 8.39, 1.41], [7.13, 1.86, 3.09], [4.99, 8.86, 5.33], [9.6, 1.31, 4.18], [7.36, 10.0, 6.42], [7.38, 10.74, 0.96], [1.09, 4.96, 5.68], [5.14, 9.39, 8.1], [1.66, 2.05, 3.74], [7.85, 7.91, 4.68], [2.71, 8.02, 9.96], [2.39, 6.97, 1.78], [8.78, 6.55, 7.17], [7.5, 2.4, 5.88], [2.47, 9.95, 1.32], [3.9, 6.0, 5.62], [1.11, 4.07, 8.23], [5.17, 1.25, 7.05], [7.0, 9.8, 3.44], [4.33, 0.16, 10.37], [8.17, 4.86, 2.58], [1.15, 5.68, 10.31], [2.84, 3.39, 6.62], [10.3, 8.61, 6.1], [2.53, 8.97, 7.0], [4.95, 0.91, 2.26], [9.15, 7.25, 9.82], [1.35, 7.38, 4.94]], "O": [[5.73, 6.52, 10.0], [2.79, 4.43, 3.89], [6.34, 8.85, 10.62], [6.49, 5.4, 4.72], [5.94, 6.23, 7.35], [10.53, 6.02, 1.86], [10.69, 3.96, 3.21], [2.67, 1.71, 1.13], [4.92, 2.28, 4.6], [5.93, 6.5, 2.32], [5.52, 3.94, 6.54], [9.58, 4.88, 9.02], [0.62, 0.57, 10.27], [0.05, 0.63, 2.04], [6.07, 4.22, 9.02], [9.02, 9.79, 9.94], [9.94, 8.83, 3.35], [0.24, 2.11, 6.58]], "Si": [[0.27, 4.36, 9.62], [8.32, 8.67, 3.16], [5.24, 5.61, 8.79], [2.09, 8.3, 0.76], [0.33, 8.85, 4.52], [5.79, 2.41, 6.01], [2.81, 3.99, 8.33], [0.44, 0.9, 3.68], [1.61, 3.57, 3.14], [3.69, 0.45, 1.15], [5.5, 9.98, 9.71], [6.52, 5.16, 3.06], [9.7, 5.3, 3.12], [6.24, 10.74, 7.42], [2.13, 6.65, 9.19], [1.02, 3.49, 6.66], [8.14, 0.4, 10.18], [2.82, 4.75, 5.49], [5.42, 5.47, 5.94], [9.11, 7.27, 5.68], [9.87, 6.53, 8.48], [4.17, 8.87, 6.77], [9.56, 8.48, 0.1], [8.13, 1.89, 4.46], [5.44, 2.45, 3.03], [1.16, 7.97, 6.66], [1.3, 5.76, 1.27], [6.69, 9.17, 5.08], [0.84, 10.46, 0.97], [2.16, 3.0, 0.3], [6.61, 0.36, 2.42]]}}, "density": {"method": "The volume that VASP's r²SCAN+rVV10 gave after the learned potential's quench.", "known_error": "It was 4% from the measured density (root mean square) in 45 oxide glasses and dense films.", "g_per_cm3": 2.86}, "thermal_conductivity": {"method": "Calculated by the harmonic theory of Allen and Feldman, in r²SCAN+rVV10 without spin, by our plane-wave PAW DFT code. That relaxed the cell's atoms again at its volume, to 0.003 eV/Å, and found its force constants by perturbation theory, at 500 eV and Γ. They were interpolated to 4×4×4 wavevectors, with the long-ranged forces of the Born charges. A mode's diffusivity sums its couplings to the others by the heat flux, and we gave that sum's delta function a Gaussian's standard deviation of 1.6 meV, which is four spacings of the lower half of the modes. The modes have Bose–Einstein statistics, and the structure is frozen at every temperature. Anharmonicity, the long free paths of sound waves, any electrons' heat and a film's interfaces are left out.", "known_error": "It usually reads low, and it failed its check on films. For about 55 bulk oxide glasses at room temperature, it gave a median 0.8 of the measured value, and 0.65 to 1.1 for eight in ten. About a quarter of those were measured as diffusivities, which we multiplied by our own heat capacities. For 19 oxide and nitride films the median was 0.8 too, but that range was 0.5 to 1.6, and it predicted the changes between one laboratory's films no better than assuming none. In–Zn and In–Ga–Zn oxides read 0.45 to 0.75, and no oxide of Hf or Zr could be checked. Other temperatures are nearly unchecked, and the cold values can be much lower still, as Si₃N₄'s was at 100 K.", "at_300_k_w_per_m_k": 0.987, "along_x_y_and_z_at_300_k_w_per_m_k": [0.974, 0.901, 1.08], "by_temperature_w_per_m_k": {"100 K": 0.433, "150 K": 0.641, "200 K": 0.793, "250 K": 0.904, "300 K": 0.987, "400 K": 1.1, "500 K": 1.17, "600 K": 1.21}}, "dielectric_response": {"method": "Perturbation theory in r²SCAN+rVV10 by our DFT code, on a shifted 2×2×2 mesh, with the ions' part from the harmonic modes at Γ. One soft mode can dominate that part in a cell.", "known_error": "These weren't themselves checked against measurements. In 356 oxide cells both constants were a median 2% above those of a method in VASP, whose static constant erred by about 25% against measured oxides. That one was 1.6 to 1.8 times too high for five of nine films with much La or Zr, and only 0.4 to 0.6 of the four highest measured constants, those of Nb₂O₅, SrTa₂O₆, LaLuO₃ and a bismuth borate.", "electronic_dielectric_constant": 3.6, "static_dielectric_constant": 9.92, "mean_born_charges_e": {"B": 2.06, "Ca": 2.41, "N": -2.33, "O": -1.99, "Si": 3.11}}, "run_times": ["r²SCAN+rVV10 relaxation, perturbation theory with a field and Allen–Feldman sums in our DFT code (101 atoms): 349 s on 16 vCPUs (AMD EPYC)."]}